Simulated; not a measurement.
{"formula": "Mn4SnH2Si4B2O18", "space_group": "P-1", "property": "infrared spectrum", "method": {"name": "r²SCAN+U (U = 1.7 eV on Mn), from the harmonic vibrations at Γ and the Born charges, with those charges from Berry phases, and with the electronic permittivity in HSE06", "program": "dft", "known_error": "In our tests of r²SCAN on 200 measured infrared and Raman lines of 41 crystals, half of the frequencies were within 1.6% and nine in ten within 7%, soft ones worst, but no intensity was compared with a measurement; none of those tests was on a magnet."}, "notes": ["In our tests HSE06's electronic permittivity was 5% below the measured one in MnO, and 7 to 25% below PBEsol+U's in four oxides.", "By symmetry, the optical modes are 45Ag, seen in Raman spectra alone; and 45Au, seen in infrared spectra alone.", "Only a few kinds of bond are examined in naming a mode's motion, so it may also stretch others.", "The lines are at their harmonic, transverse frequencies. Stability away from Γ wasn't calculated. Intensities are areas, averaged over directions and for a mole of the formula as it's written. A relative one has the largest as 100, and is null where symmetry forbids the line. Only the main shares of the kinetic energy are given.", "Harmonic stretches of bonds to H lie several per cent above the real ones.", "The values leave out spin–orbit coupling.", "The remaining notes are on the crystal's structure and ground state.", "In our tests on oxides of divalent Mn or Ni, the gap in r²SCAN with a U was mostly too narrow, by up to 1.8 eV.", "r²SCAN+U can choose the wrong magnetic order, or give one to a crystal that really has none."], "caution": "Some of these results are doubtful; see the notes after them.", "values": {"infrared_active_lines": 45, "strongest_line_cm-1": 936, "its_intensity_km_per_mol": 3139, "total_intensity_km_per_mol": 24607, "highest_polar_longitudinal_frequency_cm-1": 3515, "lines": [{"frequency_cm-1": 99, "symmetry": "Ag", "relative_intensity": null, "raman_active": true, "kinetic_energy": "Mn 64%, O 32%"}, {"frequency_cm-1": 108, "symmetry": "Ag", "relative_intensity": null, "raman_active": true, "kinetic_energy": "O 59%, Mn 29%"}, {"frequency_cm-1": 110, "symmetry": "Au", "relative_intensity": 3, "raman_active": false, "kinetic_energy": "Mn 81%, O 15%"}, {"frequency_cm-1": 114, "symmetry": "Ag", "relative_intensity": null, "raman_active": true, "kinetic_energy": "O 59%, Mn 26%"}, {"frequency_cm-1": 121, "symmetry": "Au", "relative_intensity": 0, "raman_active": false, "kinetic_energy": "Mn 62%, Sn 23%"}, {"frequency_cm-1": 129, "symmetry": "Ag", "relative_intensity": null, "raman_active": true, "kinetic_energy": "Mn 65%, O 26%"}, {"frequency_cm-1": 133, "symmetry": "Au", "relative_intensity": 0, "raman_active": false, "kinetic_energy": "O 69%"}, {"frequency_cm-1": 138, "symmetry": "Ag", "relative_intensity": null, "raman_active": true, "kinetic_energy": "Mn 70%, O 22%"}, {"frequency_cm-1": 147, "symmetry": "Ag", "relative_intensity": null, "raman_active": true, "kinetic_energy": "Mn 64%, O 22%"}, {"frequency_cm-1": 154, "symmetry": "Au", "relative_intensity": 1, "raman_active": false, "kinetic_energy": "O 51%, Mn 21%"}, {"frequency_cm-1": 161, "symmetry": "Ag", "relative_intensity": null, "raman_active": true, "kinetic_energy": "O 65%, Si 17%"}, {"frequency_cm-1": 161, "symmetry": "Au", "relative_intensity": 6, "raman_active": false, "kinetic_energy": "O 40%, Sn 30%, Mn 19%"}, {"frequency_cm-1": 171, "symmetry": "Au", "relative_intensity": 3, "raman_active": false, "kinetic_energy": "Mn 36%, O 33%, Sn 24%"}, {"frequency_cm-1": 172, "symmetry": "Ag", "relative_intensity": null, "raman_active": true, "kinetic_energy": "Mn 74%, O 23%"}, {"frequency_cm-1": 190, "symmetry": "Au", "relative_intensity": 2, "raman_active": false, "kinetic_energy": "Mn 63%, Sn 18%, O 18%"}, {"frequency_cm-1": 204, "symmetry": "Ag", "relative_intensity": null, "raman_active": true, "kinetic_energy": "O 47%, Mn 33%"}, {"frequency_cm-1": 209, "symmetry": "Au", "relative_intensity": 18, "raman_active": false, "kinetic_energy": "Mn 57%, O 28%"}, {"frequency_cm-1": 210, "symmetry": "Au", "relative_intensity": 7, "raman_active": false, "kinetic_energy": "O 52%, Mn 22%, Sn 18%"}, {"frequency_cm-1": 213, "symmetry": "Ag", "relative_intensity": null, "raman_active": true, "kinetic_energy": "O 68%, Mn 25%"}, {"frequency_cm-1": 218, "symmetry": "Ag", "relative_intensity": null, "raman_active": true, "kinetic_energy": "O 53%, Mn 41%"}, {"frequency_cm-1": 219, "symmetry": "Au", "relative_intensity": 0, "raman_active": false, "kinetic_energy": "O 88%"}, {"frequency_cm-1": 227, "symmetry": "Ag", "relative_intensity": null, "raman_active": true, "kinetic_energy": "O 68%, Mn 18%"}, {"frequency_cm-1": 233, "symmetry": "Au", "relative_intensity": 4, "raman_active": false, "kinetic_energy": "Mn 44%, O 33%, Sn 15%"}, {"frequency_cm-1": 243, "symmetry": "Au", "relative_intensity": 6, "raman_active": false, "kinetic_energy": "O 69%"}, {"frequency_cm-1": 245, "symmetry": "Ag", "relative_intensity": null, "raman_active": true, "kinetic_energy": "O 76%, Mn 15%"}, {"frequency_cm-1": 263, "symmetry": "Au", "relative_intensity": 17, "raman_active": false, "kinetic_energy": "O 62%, Mn 20%"}, {"frequency_cm-1": 271, "symmetry": "Ag", "relative_intensity": null, "raman_active": true, "kinetic_energy": "O 80%"}, {"frequency_cm-1": 283, "symmetry": "Ag", "relative_intensity": null, "raman_active": true, "kinetic_energy": "O 92%"}, {"frequency_cm-1": 284, "symmetry": "Au", "relative_intensity": 8, "raman_active": false, "kinetic_energy": "O 68%, Mn 22%"}, {"frequency_cm-1": 298, "symmetry": "Au", "relative_intensity": 4, "raman_active": false, "kinetic_energy": "O 78%"}, {"frequency_cm-1": 310, "symmetry": "Au", "relative_intensity": 3, "raman_active": false, "kinetic_energy": "O 75%"}, {"frequency_cm-1": 316, "symmetry": "Ag", "relative_intensity": null, "raman_active": true, "kinetic_energy": "O 74%"}, {"frequency_cm-1": 323, "symmetry": "Au", "relative_intensity": 1, "raman_active": false, "kinetic_energy": "O 90%"}, {"frequency_cm-1": 330, "symmetry": "Ag", "relative_intensity": null, "raman_active": true, "kinetic_energy": "O 73%"}, {"frequency_cm-1": 339, "symmetry": "Au", "relative_intensity": 2, "raman_active": false, "kinetic_energy": "O 74%"}, {"frequency_cm-1": 348, "symmetry": "Ag", "relative_intensity": null, "raman_active": true, "kinetic_energy": "O 82%"}, {"frequency_cm-1": 357, "symmetry": "Au", "relative_intensity": 4, "raman_active": false, "kinetic_energy": "O 78%", "motion": "shifts OH groups"}, {"frequency_cm-1": 364, "symmetry": "Ag", "relative_intensity": null, "raman_active": true, "kinetic_energy": "O 92%"}, {"frequency_cm-1": 376, "symmetry": "Ag", "relative_intensity": null, "raman_active": true, "kinetic_energy": "O 86%"}, {"frequency_cm-1": 389, "symmetry": "Au", "relative_intensity": 2, "raman_active": false, "kinetic_energy": "O 82%, Si 15%"}, {"frequency_cm-1": 417, "symmetry": "Ag", "relative_intensity": null, "raman_active": true, "kinetic_energy": "O 58%, Si 36%"}, {"frequency_cm-1": 423, "symmetry": "Ag", "relative_intensity": null, "raman_active": true, "kinetic_energy": "O 86%"}, {"frequency_cm-1": 425, "symmetry": "Au", "relative_intensity": 9, "raman_active": false, "kinetic_energy": "O 55%, Si 36%"}, {"frequency_cm-1": 440, "symmetry": "Au", "relative_intensity": 3, "raman_active": false, "kinetic_energy": "O 75%, Si 18%"}, {"frequency_cm-1": 450, "symmetry": "Ag", "relative_intensity": null, "raman_active": true, "kinetic_energy": "O 75%, Si 23%"}, {"frequency_cm-1": 451, "symmetry": "Au", "relative_intensity": 46, "raman_active": false, "kinetic_energy": "O 65%, Si 31%"}, {"frequency_cm-1": 470, "symmetry": "Ag", "relative_intensity": null, "raman_active": true, "kinetic_energy": "O 87%"}, {"frequency_cm-1": 477, "symmetry": "Au", "relative_intensity": 0, "raman_active": false, "kinetic_energy": "O 87%"}, {"frequency_cm-1": 487, "symmetry": "Ag", "relative_intensity": null, "raman_active": true, "kinetic_energy": "O 81%"}, {"frequency_cm-1": 496, "symmetry": "Au", "relative_intensity": 12, "raman_active": false, "kinetic_energy": "O 83%"}, {"frequency_cm-1": 512, "symmetry": "Au", "relative_intensity": 2, "raman_active": false, "kinetic_energy": "O 73%, Si 21%"}, {"frequency_cm-1": 524, "symmetry": "Ag", "relative_intensity": null, "raman_active": true, "kinetic_energy": "O 77%, Si 20%"}, {"frequency_cm-1": 529, "symmetry": "Ag", "relative_intensity": null, "raman_active": true, "kinetic_energy": "O 81%, Si 16%"}, {"frequency_cm-1": 543, "symmetry": "Au", "relative_intensity": 15, "raman_active": false, "kinetic_energy": "O 88%"}, {"frequency_cm-1": 555, "symmetry": "Ag", "relative_intensity": null, "raman_active": true, "kinetic_energy": "O 83%"}, {"frequency_cm-1": 563, "symmetry": "Au", "relative_intensity": 3, "raman_active": false, "kinetic_energy": "O 77%"}, {"frequency_cm-1": 586, "symmetry": "Au", "relative_intensity": 44, "raman_active": false, "kinetic_energy": "O 63%, Si 30%"}, {"frequency_cm-1": 594, "symmetry": "Ag", "relative_intensity": null, "raman_active": true, "kinetic_energy": "O 74%, Si 18%"}, {"frequency_cm-1": 607, "symmetry": "Au", "relative_intensity": 2, "raman_active": false, "kinetic_energy": "O 90%"}, {"frequency_cm-1": 618, "symmetry": "Ag", "relative_intensity": null, "raman_active": true, "kinetic_energy": "O 81%, Si 16%"}, {"frequency_cm-1": 691, "symmetry": "Ag", "relative_intensity": null, "raman_active": true, "kinetic_energy": "O 52%, Si 46%"}, {"frequency_cm-1": 692, "symmetry": "Au", "relative_intensity": 3, "raman_active": false, "kinetic_energy": "Si 51%, O 47%"}, {"frequency_cm-1": 711, "symmetry": "Au", "relative_intensity": 1, "raman_active": false, "kinetic_energy": "O 69%"}, {"frequency_cm-1": 715, "symmetry": "Ag", "relative_intensity": null, "raman_active": true, "kinetic_energy": "O 74%, Si 18%"}, {"frequency_cm-1": 781, "symmetry": "Au", "relative_intensity": 9, "raman_active": false, "kinetic_energy": "H 67%", "motion": "turns OH groups"}, {"frequency_cm-1": 794, "symmetry": "Ag", "relative_intensity": null, "raman_active": true, "kinetic_energy": "H 82%", "motion": "turns OH groups"}, {"frequency_cm-1": 836, "symmetry": "Ag", "relative_intensity": null, "raman_active": true, "kinetic_energy": "O 65%, B 24%"}, {"frequency_cm-1": 837, "symmetry": "Au", "relative_intensity": 0, "raman_active": false, "kinetic_energy": "O 47%, B 30%, H 22%"}, {"frequency_cm-1": 893, "symmetry": "Ag", "relative_intensity": null, "raman_active": true, "kinetic_energy": "O 43%, B 35%, Si 18%", "motion": "stretches B–O"}, {"frequency_cm-1": 901, "symmetry": "Au", "relative_intensity": 57, "raman_active": false, "kinetic_energy": "O 51%, B 33%", "motion": "stretches B–O"}, {"frequency_cm-1": 913, "symmetry": "Ag", "relative_intensity": null, "raman_active": true, "kinetic_energy": "O 59%, Si 34%"}, {"frequency_cm-1": 922, "symmetry": "Au", "relative_intensity": 57, "raman_active": false, "kinetic_energy": "O 50%, Si 27%, B 21%"}, {"frequency_cm-1": 927, "symmetry": "Au", "relative_intensity": 62, "raman_active": false, "kinetic_energy": "O 74%, Si 15%"}, {"frequency_cm-1": 934, "symmetry": "Ag", "relative_intensity": null, "raman_active": true, "kinetic_energy": "O 57%, B 29%", "motion": "stretches B–O"}, {"frequency_cm-1": 936, "symmetry": "Au", "relative_intensity": 100, "raman_active": false, "kinetic_energy": "O 56%, Si 29%"}, {"frequency_cm-1": 971, "symmetry": "Ag", "relative_intensity": null, "raman_active": true, "kinetic_energy": "B 43%, O 42%", "motion": "stretches B–O"}, {"frequency_cm-1": 977, "symmetry": "Ag", "relative_intensity": null, "raman_active": true, "kinetic_energy": "O 66%, Si 23%"}, {"frequency_cm-1": 985, "symmetry": "Ag", "relative_intensity": null, "raman_active": true, "kinetic_energy": "O 54%, Si 41%"}, {"frequency_cm-1": 990, "symmetry": "Au", "relative_intensity": 4, "raman_active": false, "kinetic_energy": "O 54%, Si 40%"}, {"frequency_cm-1": 1011, "symmetry": "Au", "relative_intensity": 29, "raman_active": false, "kinetic_energy": "O 49%, B 32%", "motion": "stretches B–O"}, {"frequency_cm-1": 1023, "symmetry": "Au", "relative_intensity": 30, "raman_active": false, "kinetic_energy": "O 58%, Si 21%, B 19%"}, {"frequency_cm-1": 1026, "symmetry": "Ag", "relative_intensity": null, "raman_active": true, "kinetic_energy": "O 64%, Si 29%"}, {"frequency_cm-1": 1052, "symmetry": "Ag", "relative_intensity": null, "raman_active": true, "kinetic_energy": "B 44%, O 41%", "motion": "stretches B–O"}, {"frequency_cm-1": 1065, "symmetry": "Au", "relative_intensity": 48, "raman_active": false, "kinetic_energy": "O 47%, B 26%, Si 16%"}, {"frequency_cm-1": 1114, "symmetry": "Ag", "relative_intensity": null, "raman_active": true, "kinetic_energy": "O 76%"}, {"frequency_cm-1": 1115, "symmetry": "Au", "relative_intensity": 24, "raman_active": false, "kinetic_energy": "O 80%"}, {"frequency_cm-1": 1149, "symmetry": "Ag", "relative_intensity": null, "raman_active": true, "kinetic_energy": "H 60%, B 21%, O 17%", "motion": "turns OH groups"}, {"frequency_cm-1": 1150, "symmetry": "Au", "relative_intensity": 30, "raman_active": false, "kinetic_energy": "H 59%, B 26%", "motion": "turns OH groups"}, {"frequency_cm-1": 3488, "symmetry": "Ag", "relative_intensity": null, "raman_active": true, "kinetic_energy": "H 94%", "motion": "stretches O–H"}, {"frequency_cm-1": 3492, "symmetry": "Au", "relative_intensity": 98, "raman_active": false, "kinetic_energy": "H 94%", "motion": "stretches O–H"}]}, "structure": {"cell": {"a": 6.99, "b": 7.37, "c": 7.678, "alpha": 78.27, "beta": 62.97, "gamma": 76.93}, "sites": [["Mn", "2i", 0.0415, 0.2878, 0.2638], ["Mn", "2i", 0.4547, 0.7234, 0.7357], ["Sn", "1a", 0, 0, 0], ["H", "2i", 0.3291, 0.9516, 0.3412], ["Si", "2i", 0.246, 0.6743, 0.2226], ["Si", "2i", 0.3168, 0.3269, 0.7572], ["B", "2i", 0.1795, 0.1239, 0.5686], ["O", "2i", 0.0239, 0.7472, 0.4101], ["O", "2i", 0.1464, 0.9571, 0.709], ["O", "2i", 0.1574, 0.2204, 0.963], ["O", "2i", 0.2495, 0.55, 0.734], ["O", "2i", 0.2507, 0.8052, 0.0223], ["O", "2i", 0.2824, 0.4552, 0.2065], ["O", "2i", 0.2815, 0.0839, 0.3606], ["O", "2i", 0.3332, 0.2291, 0.5765], ["O", "2i", 0.4354, 0.7254, 0.2639]], "relaxed_in": "r²SCAN+U (U = 1.7 eV on Mn)", "starting_structure": "a measured one from the Crystallography Open Database"}, "ground_state": {"method": "r²SCAN+U", "program": "dft", "energy_above_hull_meV_per_atom": 0, "magnetic_order": "ferrimagnetic"}, "notes_on_the_results": {"notes": ["The second strongest line, at 3492 cm⁻¹, is 98% as strong as the strongest, so a small error could make them change places.", "The Born charges, as means over directions and each element's atoms, are 2.38 for Mn, 3.93 for Sn, 0.65 for H, 3.24 for Si, 2.43 for B and −1.81 for O. A line's dipole needn't follow from the mean Born charges, since their principal values run from 0.31 to 1.25 for H and from −3.03 to −1.05 for O.", "The remaining notes are on the crystal's structure and ground state.", "Its opposed Mn moments are equal, as in an antiferromagnet, and it counts as ferrimagnetic only because no symmetry relates their sites."]}, "run_times": {"this_property": ["r²SCAN+U finite-difference Γ-point phonons with their ground state (31 atoms, 36 k-points, spin-polarised): 14 min on 16 vCPUs (AMD EPYC).", "r²SCAN+U single point with Berry-phase polarisation, 94 runs (31 atoms, 36 k-points, spin-polarised): 12 to 48 s each on 16 vCPUs, summing to 47 min.", "HSE06 single point (31 atoms, 8 k-points, spin-polarised): 76 s on 16 vCPUs (Intel Xeon).", "HSE06 DFPT permittivity and Born charges with their ground state (31 atoms, 8 k-points, further k-points of its own for the field's response, spin-polarised): 19 min on 16 vCPUs (Intel Xeon).", "Together these used 22 vCPU-hours."]}}